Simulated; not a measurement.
{"formula": "BiVO2(SeO3)2", "space_group": "P2_1/c", "property": "relaxed structure and ground state", "method": {"name": "PBE0", "program": "dft", "in_general": "The crystal is relaxed with density functional theory in a plane-wave PAW code, using PBE0, a hybrid functional with a quarter of exact exchange, with spin. DFT starts from a learned potential's guess (PET-MAD or PET-OMat) where that lies near the starting structure, and from the starting structure too where the guess goes far. A few collinear magnetic orders are tried wherever a moment survives, and the relaxation keeps the starting symmetry unless such an order lowers it. All this is at 0 K, for perfectly ordered crystals, without zero-point energy, spin–orbit coupling, a Hubbard U or long-range dispersion forces. Here r²SCAN relaxes each crystal first and searches its magnetic orders. PBE0 then relaxes it again on a coarser k-mesh, and its energy is corrected to the usual mesh by the change that r²SCAN shows between the two. In HSE06, where we tested it, that leaves an error of about 2 meV per atom in an insulator, and up to 20 in a metal. Where both functionals give a crystal no moments and a gap of over 0.15 eV, and r²SCAN shows that the coarser mesh displaces its structure, that is corrected in the same way.", "caveats": ["Here k is in the reciprocal axes of the conventional cell. PBE0 is meant for wide gaps. In our tests, those that it put under 5 eV were 0.5 eV too wide on average, though ZnO's and AgCl's were a little too narrow.", "Spin–orbit coupling, which is left out, may narrow this gap. In our tests on 266 insulators with bismuth, pooled over methods from PBE and r²SCAN to hybrids and G₀W₀, it took 0.45 eV off the gap in the median, and up to 1.7."]}, "values": {"volume_Å3_per_atom": 14.37, "density_g_per_cm3": 5.25, "band_gap_eV": 4.61, "least_direct_gap_eV": 4.76, "magnetic_order": "none"}, "structure": {"cell": {"a": 6.957, "b": 7.189, "c": 27.596, "beta": 89.08}, "sites": [["Bi", "4e", 0.0841, 0.2192, 0.2889], ["Bi", "4e", 0.3927, 0.6981, 0.3195], ["V", "4e", 0.3671, 0.0449, 0.5601], ["V", "4e", 0.3968, 0.529, 0.56], ["Se", "4e", 0.0099, 0.2479, 0.4243], ["Se", "4e", 0.099, 0.2365, 0.1704], ["Se", "4e", 0.2238, 0.751, 0.9545], ["Se", "4e", 0.4646, 0.7179, 0.1836], ["O", "4e", -0.0137, 0.5813, 0.7962], ["O", "4e", 0.0645, 0.5814, 0.3074], ["O", "4e", 0.0354, 0.7351, 0.135], ["O", "4e", 0.1163, 0.5634, 0.0533], ["O", "4e", 0.1229, 0.5637, 0.5577], ["O", "4e", 0.2144, 0.7349, 0.3949], ["O", "4e", 0.3079, 0.2465, 0.0416], ["O", "4e", 0.283, 0.179, 0.2078], ["O", "4e", 0.3295, 0.7071, 0.234], ["O", "4e", 0.3689, 0.5621, 0.47], ["O", "4e", 0.3723, 0.5626, 0.9637], ["O", "4e", 0.3561, 0.0565, 0.3086], ["O", "4e", 0.3745, 0.1071, 0.8031], ["O", "4e", 0.3939, 0.071, 0.6171], ["O", "4e", 0.432, 0.0292, 0.1157], ["O", "4e", 0.4403, 0.7527, 0.5584]], "relaxed_in": "PBE0", "starting_structure": "a measured one from the Crystallography Open Database", "before_relaxation": {"space_group": "P2_1/c", "cell": {"a": 6.782, "b": 7.176, "c": 27.047, "beta": 90.3}, "sites": [["Bi", "4e", 0.0743, 0.2338, 0.289], ["Bi", "4e", 0.3823, 0.7316, 0.3182], ["V", "4e", 0.3599, 0.0396, 0.5529], ["V", "4e", 0.387, 0.5223, 0.5569], ["Se", "4e", 0.0298, 0.249, 0.4252], ["Se", "4e", 0.1079, 0.2353, 0.1683], ["Se", "4e", 0.2087, 0.7496, 0.9566], ["Se", "4e", 0.4562, 0.7366, 0.1801], ["O", "4e", 0.0179, 0.5936, 0.8022], ["O", "4e", 0.0274, 0.5639, 0.3044], ["O", "4e", 0.0385, 0.7354, 0.1347], ["O", "4e", 0.0947, 0.5642, 0.0505], ["O", "4e", 0.1004, 0.5615, 0.5552], ["O", "4e", 0.209, 0.747, 0.3954], ["O", "4e", 0.2946, 0.2479, 0.0342], ["O", "4e", 0.3042, 0.2288, 0.2076], ["O", "4e", 0.3075, 0.7336, 0.2304], ["O", "4e", 0.3613, 0.5626, 0.4719], ["O", "4e", 0.3646, 0.5622, 0.9705], ["O", "4e", 0.3732, 0.0655, 0.3074], ["O", "4e", 0.3741, 0.0946, 0.8054], ["O", "4e", 0.3984, 0.0696, 0.612], ["O", "4e", 0.4186, 0.0487, 0.114], ["O", "4e", 0.4385, 0.7485, 0.5601]]}}, "measured": ["The calculation began from the structure of COD 4315916 (Li et al., Inorganic Chemistry, 2010, doi:10.1021/ic100462r)."], "notes_on_the_results": {"notes": ["Relaxed BiVO₂(SeO₃)₂: space group P2_1/c, 96 atoms in the primitive cell, 14.37 Å³ per atom, 5.25 g/cm³", "Neighbours: Bi1 has 9 O at 2.25 to 3.03 Å. Bi2 has 8 O at 2.24 to 2.85 Å [1 more O at 3.31 Å]. V1 has 5 O (2 at 1.60 to 1.64, 2 at 1.92 and 1 at 2.16 Å, the nearest two 103° apart) [VO₅ square pyramid; 1 more O at 2.77 Å]. V2 has 6 O (2 at 1.62 to 1.64, 3 at 1.92 to 2.14 and 1 at 2.50 Å, the nearest two 104° apart) [VO₆ octahedron, uneven bonds, angles 72 to 104°]. Se1, Se2, Se3 and Se4 have 3 O at 1.65 to 1.74 Å [SeO₃ trigonal pyramid]. O1 and O9 have 1 Se at 1.67 to 1.70 Å and 2 Bi (1 at 2.27 to 2.41 and 1 at 2.80 to 2.96 Å). O2, O8 and O13 have 1 Se at 1.70 to 1.73 Å and 2 Bi at 2.24 to 2.66 Å. O3 and O6 have 1 Se at 1.65 to 1.67 Å and 1 Bi at 2.25 to 2.42 Å (Se–O–Bi 147°). O4, O5 and O11 have 1 Se at 1.70 to 1.72 Å and 1 V at 1.92 Å (Se–O–V 124 to 138°). O7 and O16 have 2 V (1 at 1.64 and 1 at 2.14 to 2.16 Å) (134 to 156° apart). O10 has 1 Se at 1.74 Å and 2 V at 1.93 and 2.50 Å. O12 has 1 Se at 1.72 Å and 2 Bi at 2.30 and 2.61 Å. O14 has 1 V at 1.60 Å and 1 Bi at 2.85 Å (V–O–Bi 138°). O15 has 1 V at 1.62 Å and 1 Bi at 2.50 Å (V–O–Bi 153°). The shortest Bi–Se distance is 3.24 Å and V–V 3.49 Å.", "The strongest bonds, judged by their lengths, form a three-dimensional network, which would be layers without the V–O bonds of 2.50 Å or more.", "DFT ends in this structure both from the starting structure and from a learned potential's guess. Those two relaxations were in r²SCAN, from whose result PBE0 went on.", "Formation energy: −1.323 eV per atom, from rhombohedral Bi (space group R-3m), bcc V (space group Im-3m), trigonal Se (space group P3_121) and O₂ molecules.", "Magnetism: no moments.", "r²SCAN had relaxed the crystal to 13.87 Å³ per atom.", "Band gap (PBE0): 4.61 eV, indirect, from the zone-boundary point k = (0.5, 0.5, 0) to Γ. The least direct gap is 4.76 eV, at the zone-boundary point k = (0.5, 0.5, 0). Spin–orbit coupling, which is left out, may narrow this gap. In our tests on 266 insulators with bismuth, pooled over methods from PBE and r²SCAN to hybrids and G₀W₀, it took 0.45 eV off the gap in the median, and up to 1.7. On this structure r²SCAN's gap is 2.90 eV, and its least direct gap is 3.04 eV. Here k is in the reciprocal axes of the conventional cell. PBE0 is meant for wide gaps. In our tests, those that it put under 5 eV were 0.5 eV too wide on average, though ZnO's and AgCl's were a little too narrow."]}, "run_times": {"this_calculation": ["The learned potential PET-OMat, first guess at the structure, which DFT may not use (96 atoms): 28 s on 4 vCPUs (Intel Xeon).", "r²SCAN single point, 5 runs (96 atoms): from 13 s (4 k-points) to 61 s (12 k-points, spin-polarised) on 16 vCPUs, summing to 3.7 min.", "r²SCAN relaxation, 2 runs (96 atoms): 47 s (9 k-points, 9 steps) and 92 s (12 k-points, 10 steps) on 16 vCPUs (AMD EPYC).", "PBE0 relaxation (96 atoms, 4 k-points, 15 steps): 6.0 min on 32 vCPUs (AMD EPYC).", "r²SCAN single point with band energies, 2 runs (96 atoms, 12 k-points): 51 s (bands at 21 k-points) and 76 s (bands at 32 k-points) on 16 vCPUs (AMD EPYC).", "PBE0 single point with band energies (96 atoms, 9 k-points, bands at 3 k-points): 3.4 min on 32 vCPUs (AMD EPYC).", "Together these used 7.2 vCPU-hours."]}}